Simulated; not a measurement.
{"formula": "Rh3Pt3Sn2", "space_group": "Pmmm", "property": "relaxed structure and formation energy", "method": {"name": "r²SCAN", "program": "our DFT code", "known_error": "On alloys and other crystals with few anions or none in our tests, it missed measured formation enthalpies by 0.05 eV per atom and volumes by 1.5% on average. Its competing phases and elements may have used any of our builds. Put on one zero, their energies agreed within 0.13 meV per atom in nine of ten, but about one magnetic run in fifty ended in another state."}, "notes": ["A learned potential took the relaxation's first steps, and DFT finished it. No distortion of lower symmetry was looked for, except any that an order of spins or orbitals brings, so the crystal may be unstable against one.", "The values with spin–orbit coupling rest on a further run, with no atom moved. All the others leave it out. In our tests on six compounds, our DFT code and VASP differed by 0.01 eV per atom on average in the coupling's effect on the formation energy.", "The hull is built from a list of measured and predicted phases of these elements, in the same method. Most of those were relaxed by a learned potential and then loosely by DFT, which in a few left the potential's cell as it was.", "In our tests the cohesive energies of 22 transition metals missed by 0.4 eV per atom on average, and a compound carries its elements' errors in proportion.", "The states at the Fermi level are averaged over about 0.1 eV.", "A label such as Rh1 counts that element's sites, in the structure's order.", "The formation energy is relative to fcc Rh, fcc Pt and grey Sn.", "Our list of phases has no other structure of this formula, so none was compared.", "r²SCAN puts grey tin, the reference for Sn, about 0.1 eV per atom too far below white tin, the metal (against the real difference in Mehl et al., arXiv:2010.07168). So a metal's formation energy can be about 0.1 eV too high for each Sn atom, as our fit to measured intermetallics also finds, with a wide scatter. That changes its energy above the hull only where elemental Sn is a competing phase."], "structure": {"cell": {"a": 3.97, "b": 4.019, "c": 7.85}, "sites": [["Rh", "1a", 0, 0, 0], ["Rh", "1c", 0, 0, 0.5], ["Rh", "1f", 0.5, 0.5, 0], ["Pt", "1h", 0.5, 0.5, 0.5], ["Pt", "2r", 0, 0.5, 0.2481], ["Sn", "2s", 0.5, 0, 0.2451]], "relaxed_in": "r²SCAN", "before_relaxation": {"source": "a calculated one from the Alexandria database", "space_group": "Pmmm", "cell": {"a": 4.006, "b": 4.061, "c": 7.909}, "sites": [["Rh", "1a", 0, 0, 0], ["Rh", "1c", 0, 0, 0.5], ["Rh", "1f", 0.5, 0.5, 0], ["Pt", "1h", 0.5, 0.5, 0.5], ["Pt", "2r", 0, 0.5, 0.2484], ["Sn", "2s", 0.5, 0, 0.2451]]}}, "values": {"formation_energy_eV_per_atom": -0.358, "energy_above_hull_meV_per_atom": 3, "cohesive_energy_eV_per_atom": 5.34, "band_gap_eV": 0.0, "states_at_fermi_level_per_eV_per_atom": 0.66, "unenhanced_sommerfeld_coefficient_mJ_per_K2_per_mol_of_atoms": 1.56, "density_g_per_cm3": 15.0, "volume_Å3_per_atom": 15.65, "magnetic_order": "none", "formation_energy_with_spin_orbit_eV_per_atom": -0.344, "band_gap_with_spin_orbit_eV": 0.0, "states_at_fermi_level_with_spin_orbit_per_eV_per_atom": 0.57, "dimensions_of_bonding": 3, "is_polar": false, "nearest_neighbours_Å": {"Rh–Sn": 2.76, "Rh–Pt": 2.78, "Pt–Pt": 2.8}, "neighbours": {"Rh1": "4 Sn at 2.76 Å, 4 Pt at 2.80 Å and 4 Rh at 2.82 Å [cuboctahedron]", "Rh2": "4 Sn at 2.82 Å and 8 Pt at 2.82 Å [cuboctahedron]", "Rh3": "4 Pt at 2.78 Å, 4 Sn at 2.78 Å and 4 Rh at 2.82 Å [cuboctahedron]", "Pt1": "4 Pt at 2.80 Å, 4 Rh at 2.82 Å and 4 Sn at 2.84 Å [cuboctahedron]", "Pt2": "6 Rh (2 at 2.78, 2 at 2.80 and 2 at 2.82 Å), 2 Pt at 2.80 Å and 4 Sn at 2.82 Å [cuboctahedron]", "Sn": "6 Rh (2 at 2.76, 2 at 2.78 and 2 at 2.82 Å) and 6 Pt (4 at 2.82 and 2 at 2.84 Å) [cuboctahedron]"}, "shortest_distances_of_other_pairs_Å": {"Sn–Sn": 3.85}, "lowest_mixture_of_other_formulas": [{"formula": "Pt2RhSn", "space_group": "P4/mmm", "share_of_atoms": 0.75, "formation_energy_eV_per_atom": -0.384, "structure_is_from": "OQMD"}, {"formula": "Rh3Sn", "space_group": "I4/mmm", "share_of_atoms": 0.25, "formation_energy_eV_per_atom": -0.289, "structure_is_from": "our own calculations"}], "energy_above_that_mixture_meV_per_atom": 3}, "notes_on_the_results": {"notes": ["The relaxed crystal is itself among the listed phases, one from Alexandria.", "No lower state came from starting with parallel or opposed spins."]}, "run_times": {"relaxation_and_ground_state": ["The learned potential PET-MAD, first guess at the structure, which DFT may not use (8 atoms): 10 s on 4 vCPUs (AMD EPYC).", "Our DFT code, r²SCAN single point, 11 runs (8 atoms): from 9 s (320 k-points, light settings) to 24 s (700 k-points) on 4 vCPUs (AMD EPYC), summing to 2.9 min.", "Our DFT code, r²SCAN single point, 2 runs (16 atoms, spin-polarised, light settings): 16 s (150 k-points) and 20 s (160 k-points) on 16 vCPUs (AMD EPYC).", "Our DFT code, r²SCAN relaxation (8 atoms, 294 k-points, 5 steps): 5 s on 16 vCPUs (AMD EPYC).", "Our DFT code, r²SCAN single point with band energies (8 atoms, 392 k-points, bands at 296 k-points): 6 s on 16 vCPUs (AMD EPYC).", "Our DFT code, r²SCAN single point with density of states (8 atoms, 144 k-points, 1,152-point k-mesh for the density of states): 24 s on 4 vCPUs (AMD EPYC).", "Our DFT code, r²SCAN+SOC single point with density of states (8 atoms, 144 k-points, 1,152-point k-mesh for the density of states): 30 s on 16 vCPUs (AMD EPYC).", "Together these used 35 vCPU-minutes."]}}